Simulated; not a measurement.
{"formula": "Hf3N4", "space_group": "I-43d", "property": "point defect", "of": {"defect": "interstitial Li"}, "method": {"name": "HSE06 supercell at one k-point, with the atoms held where r²SCAN left them after a search in PBEsol, and corrected for its size", "program": "VASP 6.6.1, with our DFT code for the band gap and the permittivities, and pydefect 0.10.1 for the correction", "known_error": "This sort of defect wasn't checked systematically, but donors' levels deeper than 0.1 eV were 0.3 eV from measured ones on average, and anion vacancies' 0.5 eV."}, "notes": ["Charges from +1 to −1 were calculated, in a supercell of 56 atoms whose images lie 9.5 Å apart. There, at one mean-value k-point, away from Γ, VASP relaxed seven defect structures with PBEsol, and then, with r²SCAN, the best at each charge that the defect held. A relaxation stops, often at its first step in the second functional, once it is predicted to gain under 4 meV more in the first or 8 meV in the second, and that gain is counted. One that runs out of steps may have up to 50 meV left. The size correction (after Kumagai and Oba) uses a static permittivity of 41.", "Only the nearest neighbours are listed, so longer bonds may be left out.", "A shallow level's depth isn't the hybrid's own, since the model takes its mass and permittivity from the study in r²SCAN.", "The remaining notes are on the crystal's structure and ground state.", "The measured crystal that matches it was made under high pressure, and may be only metastable at normal pressure.", "A real form can lie above another if it is made at high pressure or temperature. DFT can also misrank two forms, as r²SCAN puts rutile above anatase, and hcp Co above bcc.", "The gap in r²SCAN is typically 20 to 30% too narrow, by our tests.", "With spin–orbit coupling a gap in r²SCAN is usually too narrow, so it needn't be nearer the real one than the gap without."], "caution": "Some of these results are doubtful; see the notes after them.", "structure": {"cell": {"a": 6.708}, "sites": [["Hf", "12a", 0.375, 0, 0.25], ["N", "16c", 0.0649, 0.0649, 0.0649]], "relaxed_in": "r²SCAN", "starting_structure": "a measured one from the Crystallography Open Database"}, "values": {"host_band_gap_eV": 1.95, "stable_charges": [1, 0], "transition_levels": [{"charges": "+1/0", "above_valence_band_eV": 1.95, "below_conduction_band_eV": 0.0, "kind": "shallow donor"}]}, "ground_state": {"method": "r²SCAN", "program": "our DFT code", "energy_above_hull_meV_per_atom": 87, "magnetic_order": "none"}, "notes_on_the_results": {"notes": ["VASP then ran HSE06 on two of the defect's structures and on the perfect cell, with the atoms held. Those are the states that were stable in r²SCAN or might become so, and the hybrid hasn't tested any other charge. The valence-band top is the perfect cell's highest level, moved by r²SCAN's step from its k-point to the true top, and the gap of 1.9 eV is HSE06's by our DFT code. These values leave out spin–orbit coupling, which narrows the ground state's gap by 0.11 eV.", "As the Fermi level rises through the gap, the defect's charge goes from +1 to 0. (+1/0) is shallow: no deeper state of its electron was found, and a hydrogen-like model with a calculated band mass of 0.43 free-electron masses binds it by under 0.01 eV. No negative state was found to be stable in the gap.", "Counting from the valence-band top, the study from r²SCAN's energies, in the same gap, has (+1/0) shallow, under 0.01 eV from the conduction-band bottom by a hydrogen-like model.", "At a charge of +1, it has 4 N at 1.83 Å.", "In HSE06 some of the charge is in a band at a charge of 0, so that state is left out.", "These further numbers aren't settled. A state at a charge of 0 isn't counted, since some of the charge is in a band. If it is counted, then by HSE06's own states, at +1 and 0, (+1/0) lies 0.45 eV inside the conduction band. The energy of so spread an electron depends on the cell. At its one k-point, the perfect crystal's lowest empty level lies 0.80 eV above the conduction-band bottom, and the electron gains up to 0.22 eV by exchange with itself.", "The remaining notes are on the crystal's structure and ground state.", "The crystal lies 87 meV per atom above another structure of this formula, one from OQMD in space group C2/m."]}, "run_times": {"this_property": ["Our DFT code, HSE06 single point with band energies (14 atoms, 5×5×5 k-mesh, bands at 1 k-point): 54 s on 16 vCPUs (AMD EPYC).", "Our DFT code, r²SCAN single point with band energies (14 atoms, 5×5×5 k-mesh, bands at 4 k-points): 10 s on 4 vCPUs (AMD EPYC).", "Our DFT code, r²SCAN DFPT Γ-point phonons, permittivity and Born charges with their ground state (14 atoms, 6×6×6 k-mesh, further k-points of its own for the field's response): 65 s on 16 vCPUs (AMD EPYC).", "pydefect, finite-size charge corrections, 8 runs: 2 to 3 s each on 4 vCPUs (AMD EPYC), summing to 18 s.", "Its runs, timed or not, include those on the perfect crystal, and the semilocal search for the defect's structures."]}}